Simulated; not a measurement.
{"formula": "V2RuPt", "space_group": "C2/m", "property": "relaxed structure and formation energy", "method": {"name": "r²SCAN", "program": "dft", "known_error": "On magnetic metals in our tests, it missed measured formation enthalpies by 0.08 eV per atom and volumes by 2% on average. Its competing phases and elements may have used any of our builds. Put on one zero, their energies agreed within 0.13 meV per atom in nine of ten, but about one magnetic run in fifty ended in another state."}, "notes": ["A learned potential took the relaxation's first steps, and DFT finished it. No distortion of lower symmetry was looked for, except any that an order of spins or orbitals brings, so the crystal may be unstable against one.", "The values with spin–orbit coupling rest on a further run, with no atom moved and the spins started along c. All the others leave it out.", "The hull is built from a list of measured and predicted phases of these elements, in the same method. Most of those were relaxed by a learned potential and then loosely by DFT, which in a few left the potential's cell as it was.", "In our tests the cohesive energies of 22 transition metals missed by 0.4 eV per atom on average, and a compound carries its elements' errors in proportion.", "The states at the Fermi level are averaged over about 0.1 eV.", "The formation energy is relative to bcc V, hcp Ru and fcc Pt."], "caution": "Some of these results are doubtful; see the notes after them.", "structure": {"cell": {"a": 8.889, "b": 5.648, "c": 4.416, "beta": 98.21}, "sites": [["V", "8j", 0.1001, 0.2412, 0.2045], ["Ru", "4i", 0.1417, 0, 0.7222], ["Pt", "4i", 0.3572, 0, 0.289]], "relaxed_in": "r²SCAN", "before_relaxation": {"source": "a calculated one from the Alexandria database", "space_group": "C2/m", "cell": {"a": 8.972, "b": 5.652, "c": 4.451, "beta": 97.58}, "sites": [["V", "8j", 0.1002, 0.2414, 0.2047], ["Ru", "4i", 0.1421, 0, 0.7207], ["Pt", "4i", 0.3562, 0, 0.2894]]}}, "values": {"formation_energy_eV_per_atom": -0.464, "energy_above_hull_meV_per_atom": 39, "cohesive_energy_eV_per_atom": 5.79, "band_gap_eV": 0.0, "states_at_fermi_level_per_eV_per_atom": 0.39, "unenhanced_sommerfeld_coefficient_mJ_per_K2_per_mol_of_atoms": 0.91, "density_g_per_cm3": 12.05, "volume_Å3_per_atom": 13.71, "magnetic_order": "antiferromagnetic", "kind_of_order_is_decided_in_this_method": false, "net_moment_μB_per_formula_unit": 0.0, "formation_energy_with_spin_orbit_eV_per_atom": -0.464, "band_gap_with_spin_orbit_eV": 0.0, "states_at_fermi_level_with_spin_orbit_per_eV_per_atom": 0.39, "dimensions_of_bonding": 3, "is_polar": false, "nearest_neighbours_Å": {"V–V": 2.35, "V–Ru": 2.6, "V–Pt": 2.64}, "neighbours": {"V": "3 V (1 at 2.35, 1 at 2.72 and 1 at 2.92 Å), 4 Ru (2 at 2.60, 1 at 2.64 and 1 at 2.70 Å) and 4 Pt at 2.64 to 2.70 Å", "Ru": "8 V (4 at 2.60, 2 at 2.64 and 2 at 2.70 Å), 4 Pt (2 at 2.82, 1 at 2.89 and 1 at 2.93 Å) and 1 Ru at 2.96 Å", "Pt": "8 V at 2.64 to 2.70 Å, 4 Ru (2 at 2.82, 1 at 2.89 and 1 at 2.93 Å) and 1 Pt at 2.93 Å"}, "lowest_mixture_of_other_formulas": [{"formula": "VPt", "space_group": "Pmma", "share_of_atoms": 0.5, "formation_energy_eV_per_atom": -0.678, "structure_is_from": "the Materials Project"}, {"formula": "V5Ru3", "space_group": "Cmmm", "share_of_atoms": 0.25, "formation_energy_eV_per_atom": -0.367, "structure_is_from": "Alexandria"}, {"formula": "V3Ru5", "space_group": "Pbam", "share_of_atoms": 0.25, "formation_energy_eV_per_atom": -0.29, "structure_is_by_analogy": true}], "energy_above_that_mixture_meV_per_atom": 39}, "notes_on_the_results": {"notes": ["Another structure of this formula, one from OQMD in space group Cmmm, lies 2 meV per atom above the crystal, which counts as a tie, and has nearly the same volume.", "The magnetic order is undecided, since the lowest states are too close to rank with confidence. DFT often gives a metal weak moments that the real one lacks, so this one's may not be real."]}, "run_times": {"relaxation_and_ground_state": ["The learned potential PET-OMat, first guess at the structure, which DFT may not use (8 atoms): 8 s on 4 vCPUs (AMD EPYC).", "r²SCAN single point, 5 runs (8 atoms): from 8 s (80 k-points, spin-polarised) to 17 s (480 k-points, light settings) on 4 vCPUs, summing to 71 s.", "r²SCAN single point, 20 runs: from 11 s (8 atoms, 864 k-points) to 41 s (8 atoms, 864 k-points, spin-polarised) on 16 vCPUs (AMD EPYC), summing to 7.8 min.", "r²SCAN relaxation, 6 runs: from 15 s (8 atoms, 864 k-points, 4 steps) to 1.8 min (8 atoms, 864 k-points, spin-polarised, 6 steps) on 16 vCPUs (AMD EPYC), summing to 3.8 min.", "r²SCAN single point with band energies (16 atoms, 432 k-points, bands at 301 k-points, spin-polarised): 86 s on 16 vCPUs (AMD EPYC).", "r²SCAN single point with density of states (16 atoms, 105 k-points, 840-point k-mesh for the density of states, spin-polarised): 30 s on 16 vCPUs (AMD EPYC).", "r²SCAN+SOC single point with density of states (16 atoms, 105 k-points, 840-point k-mesh for the density of states): 2.2 min on 16 vCPUs (AMD EPYC).", "Together these used 4.3 vCPU-hours."]}}